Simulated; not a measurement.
{"formula": "Zn3AsAt3", "space_group": "Pm", "property": "electric field gradients and quadrupole couplings", "method": {"name": "r²SCAN+rVV10", "program": "dft", "known_error": "In our tests on 74 crystals, 83 quadrupole couplings of various elements lay typically 10% from the measured ones, and within 25% four times in five, though small ones can be far off."}, "notes": ["The gradients are for atoms at rest. Vzz is the tensor's principal value of largest size. A coupling is the size of eQVzz/h, for the isotope's tabulated quadrupole moment Q (Stone, IAEA, INDC(NDS)-0833, 2021). A site's number counts its element's sites in the structure's order.", "Spin–orbit coupling is left out, which can move the gradients at and beside At. In our tests it moved some heavy elements' by next to nothing, and Bi's in Bi₂Se₃ by over half.", "We haven't compared a gradient at At1, At2 and At3 with measurement, so the known error doesn't cover it.", "The remaining notes are on the crystal's structure and ground state.", "Nearly all the compounds of At from which the hull is built are copies of like elements' compounds, so a missing competing phase is likelier than usual.", "Spin–orbit coupling, left out unless a result names it, is strong in At. In our r²SCAN tests it raised four astatides' formation energies by 0.2 eV per At atom, lowered KAtF₄'s by as much, and narrowed the astatides' gaps by up to 0.9 eV.", "The gap in r²SCAN+rVV10 is typically 20 to 30% too narrow, by our tests.", "With spin–orbit coupling a gap in r²SCAN+rVV10 is usually too narrow, so it needn't be nearer the real one than the gap without."], "structure": {"cell": {"a": 7.074, "b": 4.249, "c": 7.482, "beta": 90.11}, "sites": [["Zn", "1a", 0, 0, 0], ["Zn", "1a", 0.4607, 0, 0.7364], ["Zn", "1b", 0.028, 0.5, 0.592], ["As", "1a", 0.1253, 0, 0.7059], ["At", "1a", 0.6232, 0, 0.0628], ["At", "1b", 0.1363, 0.5, 0.2134], ["At", "1b", 0.626, 0.5, 0.5426]], "relaxed_in": "r²SCAN+rVV10", "starting_structure": "a guess, made by putting other elements into another crystal's structure, with its cell estimated from like compounds, by learned potentials and a fit to DFT's volumes"}, "values": {"sites": {"Zn1": {"Vzz_1e21_V_per_m2": -6.98, "asymmetry": 0.37, "isotope": "67Zn", "quadrupole_coupling_size_MHz": 20.6, "highest_NQR_line_MHz": 6.02}, "Zn2": {"Vzz_1e21_V_per_m2": -6.91, "asymmetry": 0.38, "isotope": "67Zn", "quadrupole_coupling_size_MHz": 20.4, "highest_NQR_line_MHz": 5.95}, "Zn3": {"Vzz_1e21_V_per_m2": -10.6, "asymmetry": 0.39, "isotope": "67Zn", "quadrupole_coupling_size_MHz": 31.4, "highest_NQR_line_MHz": 9.14}, "As": {"Vzz_1e21_V_per_m2": 1.7, "asymmetry": 0.39, "Vzz_axis": "at 49° to its shortest bond (to Zn)", "isotope": "75As", "quadrupole_coupling_size_MHz": 12.8, "highest_NQR_line_MHz": 6.55}, "At1": {"Vzz_1e21_V_per_m2": -91.1, "asymmetry": 0.53}, "At2": {"Vzz_1e21_V_per_m2": -57.5, "asymmetry": 0.2}, "At3": {"Vzz_1e21_V_per_m2": -48.6, "asymmetry": 0.22}}}, "ground_state": {"method": "r²SCAN+rVV10", "program": "dft", "energy_above_hull_meV_per_atom": 0, "magnetic_order": "none"}, "notes_on_the_results": {"notes": ["By Löwdin's projections, As's p orbital along the axis of Vzz holds 1.51 electrons, and the two across it 1.54 each on average. These counts move charge from anions to cations, so they compare only between sites with like neighbours, and to about 0.03 electron. In our tests an imbalance of under 0.2 electron followed the gradient poorly."]}, "run_times": {"this_property": ["r²SCAN+rVV10 single point with electric field gradients (7 atoms, 168 k-points): 92 s on 4 vCPUs (Intel Xeon).", "r²SCAN+rVV10 single point (7 atoms, 168 k-points): 2.0 min on 4 vCPUs (Intel Xeon).", "Together these used 14 vCPU-minutes."]}}